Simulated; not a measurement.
{"formula": "BiGaTe", "space_group": "Cm", "property": "point defect", "of": {"defect": "interstitial H"}, "method": {"name": "r²SCAN+rVV10 supercell at one k-point, searched from several starting structures in PBEsol, corrected for its size, and set against HSE06's band edges", "program": "VASP 6.6.1, with our DFT code for the band edges and the permittivity, and pydefect 0.10.1 for the correction", "known_error": "Hydrogen's levels were 0.07 eV from measured ones on average in eight semiconductors; formation energies were 0.5 eV off for Schottky and Frenkel pairs, nearly all in halides, and a like calculation of neutral oxygen vacancies was 0.8 eV off."}, "notes": ["Charges from +1 to −1 were calculated, in a supercell of 48 atoms whose images lie 10.8 Å apart. There, at one mean-value k-point, away from Γ, VASP relaxed 16 defect structures with PBEsol, and then, with r²SCAN+rVV10, the best at each charge that the defect held. A relaxation stops, often at its first step in the second functional, once it is predicted to gain under 4 meV more in the first or 8 meV in the second, and that gain is counted. One that runs out of steps may have up to 50 meV left. The size correction (after Kumagai and Oba) uses a static permittivity of 9.5 to 13.8 by axis.", "H₂ is taken as no richer than at 1000 K and 1 bar, and all else is at 0 K.", "Only its likeliest places were calculated, so a lower one may have been missed. Only the nearest neighbours are listed, so longer bonds may be left out.", "The remaining notes are on the crystal's structure and ground state.", "The ground state's two gaps alone don't show whether spin–orbit coupling has inverted the bands.", "Without spin–orbit coupling, the gap in r²SCAN+rVV10 of a compound of Pb, Bi or Po can be far wider than the real one, as it is in PbTe and Bi₂Te₃.", "With spin–orbit coupling a gap in r²SCAN+rVV10 is usually too narrow, unless the bands are inverted, so it needn't be nearer the real one than the gap without."], "values": {"host_band_gap_eV": 1.5, "stable_charges": [1, -1], "transition_levels": [{"charges": "+1/-1", "above_valence_band_eV": 0.79, "below_conduction_band_eV": 0.7}], "formation_energy_with_fermi_level_at_valence_band_top_eV": {"+1": 0.75, "0": 1.98, "-1": 2.34}, "formation_energy_with_fermi_level_in_mid_gap_eV": 1.5, "growth_for_these_energies": {"favours_the_defect": "most", "chemical_potentials_from_elements_at_0_K_eV": {"H": -0.71}, "in_equilibrium_with": ["H₂ gas at 1000 K and 1 bar"]}, "capture_of_a_carrier": {"charge_before": 0, "captures": "electron", "zero_phonon_line_eV": 1.14, "relaxation_energy_eV": 1.22, "mean_phonon_energy_meV": null, "huang_rhys_factor": null, "classical_barrier_to_nonradiative_capture_eV": null, "emission_peak_if_radiative_eV": null, "emission_width_at_300_K_eV": null}}, "structure": {"cell": {"a": 16.307, "b": 4.151, "c": 6.856, "beta": 115.49}, "sites": [["Bi", "2a", 0, 0, 0], ["Bi", "2a", 0.4931, 0, 0.678], ["Ga", "2a", 0.1836, 0, 0.2512], ["Ga", "2a", 0.674, 0, 0.7872], ["Te", "2a", 0.2502, 0, 0.6809], ["Te", "2a", 0.7798, 0, 0.2101]], "relaxed_in": "r²SCAN+rVV10", "starting_structure": "a calculated one from the Alexandria database"}, "ground_state": {"method": "r²SCAN+rVV10", "program": "our DFT code", "energy_above_hull_meV_per_atom": 52, "magnetic_order": "none"}, "notes_on_the_results": {"notes": ["Aligned by the mean electrostatic potential, HSE06's valence-band top lies 0.13 eV below r²SCAN+rVV10's, and its conduction-band bottom 0.20 eV above r²SCAN+rVV10's, whose gap is 1.16 eV with the supercell's settings. These values leave out spin–orbit coupling, which narrows the ground state's gap by 0.59 eV. Unless it is said below, a deep level stays put while those edges move, so its depth changes by that edge's shift.", "The level (+1/−1) takes more than one electron at once (negative U), and there the charge 0 lies 0.43 eV higher.", "At a charge of +1, it has 1 Ga at 1.57 Å, and one Bi atom has moved 1.0 Å away from it. At a charge of −1, it has 1 Ga at 1.58 Å, and one Ga atom has moved 1.1 Å towards it.", "At a charge of 0 the defect can capture an electron from the conduction-band bottom, which frees 1.14 eV. The atoms then rearrange, by 25.0 amu^½ Å in mass-weighted distance, and give 1.22 eV to phonons, which is more than that, so it gives off no light. An atom moves by 1.5 Å or more, so that distance is too long if a like site lies nearer. By the forces that set off that motion, the phonons' mean energy is 16 meV, and so the Huang–Rhys factor is 77. The two states' parabolas cross 0.00 eV up, which is the classical barrier to capture without light. Any error in HSE06's gap passes into these energies. This capture is at the level (0/−1), 0.36 eV above the valence-band top and 1.14 eV below the conduction-band bottom. That isn't among the levels above, since the state at a charge of 0 misses being stable by 0.43 eV where it comes nearest. In that state, with one unpaired electron and 47% of the atoms' spin on one Bi, it has 1 Ga at 1.56 Å, and one Bi atom has moved 1.1 Å away from it. One pair of parabolas doesn't describe so long a move, so the phonons' energy, the Huang–Rhys factor and the barrier can't be trusted. In our tests in GaN, this method's emission peaks were 0.15 to 0.9 eV too low."]}, "run_times": {"this_property": ["Our DFT code, r²SCAN single point, 2 runs (6 atoms): 8 s (48 k-points) and 18 s (200 k-points) on 4 vCPUs (AMD EPYC).", "Our DFT code, r²SCAN single point with band energies, 5 runs (6 atoms): from 10 s (48 k-points, bands at 11 k-points) to 24 s (135 k-points, bands at 4 k-points) on 4 vCPUs, summing to 90 s.", "Our DFT code, HSE06 single point with band energies (6 atoms, 80 k-points, bands at 5 k-points): 3.4 min on 16 vCPUs (Intel Xeon).", "Our DFT code, r²SCAN DFPT Γ-point phonons, permittivity and Born charges with their ground state (6 atoms, 135 k-points, 525-point k-mesh for the density and further k-points of its own for the field's response): 2.6 min on 16 vCPUs (Intel Xeon).", "pydefect, finite-size charge corrections, 18 runs: 2 to 4 s each on 4 vCPUs, summing to 46 s.", "Its runs, timed or not, include those on the perfect crystal, and any on an element, but not those behind its hull of competing phases."]}}